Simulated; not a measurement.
{"formula": "MgIn4GeSe8", "space_group": "R3m", "property": "Bader charges", "method": {"name": "r²SCAN+rVV10, with Bader's analysis of the density", "program": "our DFT code", "known_error": "In our tests on over 100 crystals, our DFT code's and VASP's mean charges of an element differed by 0.01 e in the median, and by about 0.3 e at most, in perchlorates, where our DFT code's match a calculation with all the electrons."}, "notes": ["Sites are numbered by element in the order of the structure's list, and are given only where an element's atoms differ by 0.05 e or more.", "A Bader charge is not an oxidation state: in a salt it's usually smaller, and in an alloy it also counts how the atoms share the space.", "Our own script averages the atoms' charges, and gives any maximum of the density on a bond between two like atoms of a non-metal or metalloid to those atoms.", "Electrons between the atoms, as in an electride, count as an atom's unless the density has a maximum there."], "structure": {"cell": {"a": 8.076, "c": 19.335}, "sites": [["Mg", "3a", 0, 0, 0], ["In", "3a", 0, 0, 0.2367], ["In", "9b", 0.1701, 0.8299, 0.4534], ["Ge", "3a", 0, 0, 0.6272], ["Se", "3a", 0, 0, 0.3763], ["Se", "3a", 0, 0, 0.866], ["Se", "9b", 0.1592, 0.8408, 0.7086], ["Se", "9b", 0.179, 0.821, 0.2022]], "relaxed_in": "r²SCAN+rVV10", "starting_structure": "a calculated one from the Alexandria database"}, "values": {"mean_charges_e": {"Mg": 1.65, "In": 1.24, "Ge": 0.8, "Se": -0.93}, "charges_of_unlike_sites_e": {"In1": 1.14, "In2": 1.28, "Se1": -0.86, "Se2": -1.05, "Se3": -1.03, "Se4": -0.81}, "mean_basin_volumes_Å3": {"Mg": 7.1, "In": 18.1, "Ge": 17.0, "Se": 33.5}}, "ground_state": {"method": "r²SCAN+rVV10", "program": "our DFT code", "energy_above_hull_meV_per_atom": 54, "magnetic_order": "none"}, "run_times": {"this_property": ["Our DFT code, r²SCAN+rVV10 single point with Bader charges (14 atoms, 7×7×7 k-mesh): 25 s on 16 vCPUs (AMD EPYC)."]}}